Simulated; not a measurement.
{"property": "core-level binding energies and their shifts (XPS)", "surface": "hydroxylated monoclinic ZrO₂(-111), with 4.5 bridging OH per nm²", "species": "What this step leaves on the surface.", "step": "Later ligand exchange, on hydroxylated monoclinic ZrO₂(-111), with 4.5 bridging OH per nm²: first HfCp(NMe₂)₃ binds at O–H and loses NMe₂ as HNMe₂; and in this step the grafted group loses NMe₂ as HNMe₂ to another O–H", "equation": "O–H* + O–Hf(C₅H₅)(NMe₂)₂* → (O)₂Hf(C₅H₅)(NMe₂)* + HNMe₂", "notation": "A star marks what is bound to the surface. The atoms before a grafted atom count the surface's hydrogens that its ligands have taken, and it may be bonded to more. Cp is cyclopentadienyl and NMe₂ is dimethylamido.", "molecules": ["HfCp(NMe₂)₃, (cyclopentadienyl)tris(dimethylamido)hafnium", "HNMe₂, dimethylamine"], "structure_from": "r²SCAN+rVV10 in our DFT code relaxed it, after a search with a learned potential. In that functional the step's energy is +0.18 eV, where a negative one is downhill. That doesn't show that the step occurs, and the product may have lower forms.", "series": ["Core levels after a step on several surfaces: first HfCp(NMe₂)₃ binds at X–H and loses NMe₂ as HNMe₂; and in this step the grafted group loses NMe₂ as HNMe₂ to another X–H, changing the surface", "Core levels after a step on hydroxylated monoclinic ZrO₂(-111), with 4.5 bridging OH per nm²: first M(C₅H₅)(NMe₂)₃ binds at O–H and loses NMe₂ as HNMe₂; and in this step the grafted group loses NMe₂ as HNMe₂ to another O–H, changing the central atom M", "Core levels after a step on hydroxylated monoclinic ZrO₂(-111), with 4.5 bridging OH per nm²: first a precursor of Hf binds at O–H and loses NMe₂ as HNMe₂; and in this step the grafted group loses NMe₂ as HNMe₂ to another O–H, changing the rest of the precursor", "Core levels after a step on hydroxylated monoclinic ZrO₂(-111), with 4.5 bridging OH per nm²: HfCp(NMe₂)₃ loses one NMe₂ after another, the first as it arrives from the gas, changing the number of ligands already lost"], "slab": "The slab was cut from the bulk crystal, with 3 trilayers, of which the lowest is held. Water was split on it, at places that were sought with the learned potential PET-MAD and ranked in r²SCAN+rVV10. Its back has the same ending, which is held too. Here its cell has 78 O, 36 Zr, 21 H, Hf, 7 C and N in all, on 1.33 nm², which makes 0.75 of the added species per nm². Every OH bridges two Zr, whereas half of those on the like face of HfO₂ are terminal, so the two differ in their sites as well as their cation.", "definition": "A binding energy is the energy that takes one electron out of that atom's core shell, with the other electrons relaxed and the nuclei held, as in the main line of an X-ray photoelectron spectrum (XPS). It counts from the clean face's vacuum level, with the substrate's own lines held where they are on the clean face, as spectra are aligned in practice. A measured spectrum counts from the sample's Fermi level, and so lies several eV lower, so it's the distances between the lines here, the substrate's included, that compare with one. A shift is this line less the other, so that a positive one is a higher binding energy. Its initial-state part is the change in the depth of the shell's Kohn–Sham level without a hole, and its final-state part is the rest, which is negative where the hole is better screened. Satellites, multiplets and vibrations are left out.", "method": "Plane-wave PAW DFT in VASP 6.6.1, in r²SCAN, HSE06 and PBEsol, all on that one structure, with a cutoff of 450 eV, real-space projectors, Gaussian smearing of 0.05 eV, the Γ point, and the Coulomb kernel cut off across the vacuum. The PAW files are O, Zr_sv, H, Hf_sv_GW, C and N_GW. Each energy is the difference of two self-consistent total energies, with and without the hole (ΔSCF). The hole is spherical and has no spin, and the rest of the core is frozen. The runs have no spin. The electron leaves the slab. Our own classical correction turns the thin slab, with a hole in every cell, into a thick solid with one hole. It treats the hole as a charge in a layered dielectric (after Komsa and Pasquarello, Phys. Rev. Lett. 110, 095505, 2013), whose permittivity is the slab's own answer to a field in r²SCAN. With a hole the bands' fillings are held, with few or no empty bands, so VASP's warnings of too few bands and of their order are expected. The energy is minimised until a step gains under 3 meV, or for at most 16 steps (twice, if those still gain over 30), in PBEsol from the ground state's orbitals, and then in each other functional from the last one's. That aims at the state which grows out of the ground state, though where the hole pulls an empty level down, electrons can drift into it. Charges are Bader's, from critic2, and count the hole's own. They're only a rough guide to a shift, since a hole makes its atom's basin swell, and the border between two atoms of one element moves easily. So a species' gain of Bader electrons overstates what the hole draws from the slab, most of all where its atom is bonded to the surface. A bond here is a distance within about 0.4 Å of the sum of two covalent radii.", "scale": "The calculation gives only differences, so each functional is made to match one measured line of each element, which no shift depends on: Hf 4f7/2 at 14.2 eV from the Fermi level in hafnium (as given by the X-Ray Data Booklet), with HSE06 made to match r²SCAN on HfCl4 gas instead; N 1s at 405.52 eV in NH3 gas (as given by Jana and Herbert, 2023); C 1s at 290.84 eV in CH4 gas (as given by Wang and Chong, 2025); Zr 3d5/2 at 178.8 eV from the Fermi level in zirconium (as given by the X-Ray Data Booklet), with HSE06 made to match r²SCAN on ZrCl4 gas instead; O 1s at 539.9 eV in H2O gas (as given by Ozaki et al., 2016). ", "known_errors": "Our lab check was on OH, water and small molecules on oxides, half of them on TiO₂. r²SCAN missed 14 measured shifts between two lines of one element in one sample by 0.30 eV on average, or 11% of their mean size (HSE06 by 0.31 eV and PBEsol by 0.29 eV), and by 1.1 at most, and had the right sign in 14 of the 14 of 0.2 eV or more. It missed 4 distances between lines of unlike elements by 0.34 eV on average, or 0.16% (HSE06 by 0.26 eV and PBEsol by 0.53 eV), and by 0.5 at most. That met our own marks. It had no case like this one, with such a species on this sort of substrate, so these values' errors may be larger. A transition metal's own line in a compound is less sure: r²SCAN missed 6 measured shifts of Ti, Cr, Fe and Co between gases by 0.45 eV on average, or 18% (HSE06 by 0.30 eV). The scale of Hf and Zr is set in a metallic crystal, and carries over to other materials less well. On such scales r²SCAN's binding energies of gases were off from measurements by -0.1 to +0.1 eV for Sn, -1.2 to -0.3 eV for Ti, -1.1 to -0.3 eV for Cr, +0.3 to +0.4 eV for Fe and +0.2 to +0.9 eV for Co (at most 0.3%), and no other element was tested. A distance between such a line and another element's has that error too, and shifts between like compounds should be surer. On the molecules by which we chose the PAW files, r²SCAN's shifts differed on average from those of all-electron PySCF, whose whole core relaxes, by 0.04 eV for Hf (2%; 3 molecules; 0.25 eV in the final-state part alone), 0.04 eV for N (1%; 8 molecules; 0.02 eV in the final-state part alone), 0.05 eV for C (1%; 10 molecules; 0.03 eV in the final-state part alone), 0.05 eV for Zr (2%; 4 molecules; 0.05 eV in the final-state part alone) and 0.03 eV for O (2%; 8 molecules; 0.05 eV in the final-state part alone). In tests on a few insulators and semiconductors, a line moved by 0.03 eV on average and 0.16 at most with the holes twice as far apart, at the same coverage (21 holes, in PBEsol); by 0.03 eV on average and 0.10 at most with a thicker slab (9 holes, in PBEsol); by 0.01 eV on average and 0.08 at most with a finer k-mesh (15 holes, in PBEsol); by 0.03 eV on average and 0.13 at most with a cutoff of 600 eV and exact projectors (9 holes, in r²SCAN). Between our thin slabs of one compound, the distance of the substrate's own lines from each other varies by up to about 0.4 eV (0.7 in SrTiO₃). No shift of a surface species from a free molecule was checked against measurements, and such a one also has the error of the face's vacuum level. The lines are for this coverage, and include the field of the species in the other cells. In three PBEsol tests outside metals, a quarter of the coverage moved a line by 0.14 to 0.37 eV, or 14 to 27% of the species' change to the vacuum level. A line also depends on its structure: bonds 0.02 Å shorter moved one molecule's Hf 4f by 0.22 eV.", "substrate": {"about": "Its own lines are of a hole on one atom near the clean slab's middle, which is only 5 Å under its outermost atoms, moved by their initial-state shifts to the mean of that element's atoms there.", "binding_energy_eV": {"Zr 3d5/2": {"r²SCAN": 186.1, "HSE06": 186.12, "PBEsol": 185.78}, "O 1s": {"r²SCAN": 534.66, "HSE06": 534.63, "PBEsol": 534.83}}, "standard_deviation_of_those_atoms'_levels_in_r²SCAN_eV": {"Zr": 0.05, "O": 0.22}, "electronic_permittivity_in_the_slab's_middle_in_r²SCAN": 4.9, "change_of_the_vacuum_level_from_the_clean_face's_in_r²SCAN_eV": -0.27}, "lines": [{"line": "Hf 4f7/2", "atom": "Hf1", "which_is": "Hf in C7H11HfN, bonded to N and 5 C, and to 2 O of the surface", "atoms_like_it_with_itself": 1, "bond_lengths_ang": {"N": [2.12], "C": [2.53, 2.54, 2.54, 2.55, 2.55], "surface O": [1.9, 1.96]}, "height_over_the_clean_face's_outermost_heavy_atom_ang": 1.1, "binding_energy_eV": {"r²SCAN": 20.51, "HSE06": 20.45, "PBEsol": 20.24}, "shifts": [{"from": "free HfCp(NMe2)3's Hf bonded to 3 N and 5 C", "eV": {"r²SCAN": 0.07, "HSE06": 0.06, "PBEsol": 0.07}, "initial-state_part_in_r²SCAN_eV": 0.84, "final-state_part_in_r²SCAN_eV": -0.77}], "in_r²SCAN": {"bader_charge_without_and_with_the_hole_e": [2.37, 2.4], "species'_gain_of_bader_electrons_with_the_hole": 0.45, "correction_for_the_hole's_images_already_included_eV": 2.67}}, {"line": "N 1s", "atom": "N2", "which_is": "N in C7H11HfN, bonded to 2 C and Hf, and to Zr of the surface", "atoms_like_it_with_itself": 1, "bond_lengths_ang": {"C": [1.46, 1.47], "Hf": [2.12], "surface Zr": [2.65]}, "height_over_the_clean_face's_outermost_heavy_atom_ang": 1.4, "binding_energy_eV": {"r²SCAN": 402.85, "HSE06": 402.92, "PBEsol": 403.04}, "shifts": [{"from": "free HfCp(NMe2)3's N bonded to 2 C and Hf (the mean of 3 such atoms, at 402.88 eV in r²SCAN, which lie from 402.71 to 402.98)", "eV": {"r²SCAN": -0.03, "HSE06": 0.05, "PBEsol": -0.04}, "initial-state_part_in_r²SCAN_eV": 1.03, "final-state_part_in_r²SCAN_eV": -1.06}], "in_r²SCAN": {"bader_charge_without_and_with_the_hole_e": [-1.29, -1.2], "species'_gain_of_bader_electrons_with_the_hole": 0.22, "correction_for_the_hole's_images_already_included_eV": 2.7}}, {"line": "C 1s", "atom": "C3", "which_is": "C in C7H11HfN, bonded to 3 H and N", "atoms_like_it_with_itself": 2, "bond_lengths_ang": {"H": [1.09, 1.09, 1.1], "N": [1.47]}, "height_over_the_clean_face's_outermost_heavy_atom_ang": 2.2, "binding_energy_eV": {"r²SCAN": 290.21, "HSE06": 290.25, "PBEsol": 290.18}, "shifts": [{"from": "free HfCp(NMe2)3's C bonded to 3 H and N", "eV": {"r²SCAN": -0.54, "HSE06": -0.52, "PBEsol": -0.55}, "initial-state_part_in_r²SCAN_eV": 0.43, "final-state_part_in_r²SCAN_eV": -0.97}], "in_r²SCAN": {"bader_charge_without_and_with_the_hole_e": [0.34, -0.78], "species'_gain_of_bader_electrons_with_the_hole": 0.16, "range_of_the_like_atoms'_initial-state_shifts_from_this_one_eV": [0.0, 0.19], "correction_for_the_hole's_images_already_included_eV": 2.79}}, {"line": "C 1s", "atom": "C4", "which_is": "C in C7H11HfN, bonded to H, 2 C and Hf", "atoms_like_it_with_itself": 5, "bond_lengths_ang": {"H": [1.08], "C": [1.41, 1.42], "Hf": [2.54]}, "height_over_the_clean_face's_outermost_heavy_atom_ang": 2.4, "binding_energy_eV": {"r²SCAN": 289.5, "HSE06": 289.6, "PBEsol": 289.54}, "shifts": [{"from": "free HfCp(NMe2)3's C bonded to H, 2 C and Hf", "eV": {"r²SCAN": -0.43, "HSE06": -0.43, "PBEsol": -0.44}, "initial-state_part_in_r²SCAN_eV": 0.41, "final-state_part_in_r²SCAN_eV": -0.84}], "in_r²SCAN": {"bader_charge_without_and_with_the_hole_e": [-0.2, -1.29], "species'_gain_of_bader_electrons_with_the_hole": 0.18, "range_of_the_like_atoms'_initial-state_shifts_from_this_one_eV": [-0.04, 0.05], "correction_for_the_hole's_images_already_included_eV": 2.85}}, {"line": "Zr 3d5/2", "atom": "Zr5", "which_is": "surface Zr bonded to 7 O, and to N of the species", "atoms_like_it_with_itself": 1, "bond_lengths_ang": {"O": "2.12 to 2.42", "species N": [2.65]}, "height_over_the_clean_face's_outermost_heavy_atom_ang": -1.1, "binding_energy_eV": {"r²SCAN": 186.35, "HSE06": 186.39, "PBEsol": 186.01}, "shifts": [{"from": "the substrate's own line", "eV": {"r²SCAN": 0.24, "HSE06": 0.26, "PBEsol": 0.22}, "initial-state_part_in_r²SCAN_eV": 0.35, "final-state_part_in_r²SCAN_eV": -0.11}], "in_r²SCAN": {"bader_charge_without_and_with_the_hole_e": [2.67, 2.67], "correction_for_the_hole's_images_already_included_eV": 2.41}}, {"line": "O 1s", "atom": "O6", "which_is": "surface O bonded to 2 Zr, and to Hf of the species", "atoms_like_it_with_itself": 1, "bond_lengths_ang": {"Zr": [2.11, 2.3], "species Hf": [1.96]}, "height_over_the_clean_face's_outermost_heavy_atom_ang": -0.3, "binding_energy_eV": {"r²SCAN": 534.71, "HSE06": 534.69, "PBEsol": 534.87}, "shifts": [{"from": "the substrate's own line", "eV": {"r²SCAN": 0.05, "HSE06": 0.06, "PBEsol": 0.04}, "initial-state_part_in_r²SCAN_eV": -0.02, "final-state_part_in_r²SCAN_eV": 0.07}], "in_r²SCAN": {"bader_charge_without_and_with_the_hole_e": [-1.3, -0.79], "correction_for_the_hole's_images_already_included_eV": 2.49}}, {"line": "O 1s", "atom": "O7", "which_is": "surface O bonded to Zr, and to Hf of the species", "atoms_like_it_with_itself": 1, "bond_lengths_ang": {"Zr": [2.03], "species Hf": [1.9]}, "height_over_the_clean_face's_outermost_heavy_atom_ang": 0.4, "binding_energy_eV": {"r²SCAN": 534.25, "HSE06": 534.19, "PBEsol": 534.42}, "shifts": [{"from": "the substrate's own line", "eV": {"r²SCAN": -0.41, "HSE06": -0.44, "PBEsol": -0.41}, "initial-state_part_in_r²SCAN_eV": -0.48, "final-state_part_in_r²SCAN_eV": 0.07}], "in_r²SCAN": {"bader_charge_without_and_with_the_hole_e": [-1.23, -0.75], "correction_for_the_hole's_images_already_included_eV": 2.56}}, {"line": "Zr 3d5/2", "atom": "Zr8", "which_is": "surface Zr bonded to 6 O", "atoms_like_it_with_itself": 1, "bond_lengths_ang": {"O": [1.97, 2.12, 2.18, 2.18, 2.19, 2.21]}, "height_over_the_clean_face's_outermost_heavy_atom_ang": -1.4, "binding_energy_eV": {"r²SCAN": 186.41, "HSE06": 186.47, "PBEsol": 186.08}, "shifts": [{"from": "the substrate's own line", "eV": {"r²SCAN": 0.3, "HSE06": 0.35, "PBEsol": 0.29}, "initial-state_part_in_r²SCAN_eV": 0.23, "final-state_part_in_r²SCAN_eV": 0.07}], "in_r²SCAN": {"bader_charge_without_and_with_the_hole_e": [2.64, 2.68], "correction_for_the_hole's_images_already_included_eV": 2.32}}], "agreement_of_the_functionals": {"shifts_whose_sign_they_agree_on": 5, "shifts_whose_sign_they_disagree_on": 0, "other_shifts_within_0.1_eV_of_zero_in_one_or_more": 3, "their_mean_span": "0.04 eV, or 14% of the shifts' mean size"}, "clean_face's_top_atoms'_binding_energies_in_r²SCAN_eV": ["O bonded to H and 2 Zr, 0.0 Å deep: 535.68", "O bonded to H and 2 Zr, 0.3 Å deep: 536.22", "Zr bonded to 7 O, 1.2 Å deep: 186.55", "O bonded to 3 Zr, 1.2 Å deep: 534.07", "Zr bonded to 6 O, 1.7 Å deep: 185.88", "O bonded to 4 Zr, 2.6 Å deep: 534.58", "Zr bonded to 7 O, 2.0 Å deep: 186.24", "O bonded to 3 Zr, 1.8 Å deep: 534.34", "O bonded to 3 Zr, 2.8 Å deep: 534.17"], "structure": {"about": "In Å, with z along the outward normal. The atoms with lines are numbered, and the rest of the species and the slab's nearest atoms follow.", "cell_ang": [[11.97, 0.0, 0.0], [-4.981, 11.115, 0.0], [0.0, 0.0, 25.0]], "atoms": ["Hf1 0.00 0.00 0.00", "N2 -2.04 0.50 0.25", "C3 -2.82 -0.41 1.10", "C4 1.41 -1.69 1.27", "Zr5 -2.53 -0.20 -2.26", "O6 -0.62 -1.17 -1.44", "O7 0.76 1.56 -0.77", "Zr8 3.94 3.51 -2.52", "C 0.23 -0.18 2.52", "C 0.23 -1.51 2.04", "C 2.13 -0.47 1.29", "C 1.41 0.46 2.08", "H -0.53 0.27 3.15", "H -0.53 -2.25 2.21", "H 1.71 -2.59 0.77", "H 3.07 -0.27 0.79", "H 1.69 1.49 2.25", "C -2.34 1.88 0.62", "H -3.39 2.12 0.43", "H -2.13 2.06 1.68", "H -1.71 2.57 0.04", "H -2.67 -1.44 0.79", "H -2.52 -0.32 2.16", "H -3.89 -0.20 1.03", "O 5.00 2.85 -4.04", "Zr 0.88 1.97 -2.76", "H 0.70 -3.51 -0.80", "Zr 0.34 -1.96 -3.15", "O 3.03 1.62 -2.24", "O -1.15 1.37 -2.66", "O -1.41 -1.02 -3.95", "O 2.10 3.58 -3.68", "O -4.12 -0.10 -3.75", "O 2.84 5.34 -2.03", "O 5.38 5.15 -2.29", "O -3.32 -2.25 -2.25", "O 5.59 2.52 -1.44", "O -3.54 1.76 -2.03", "H -5.14 0.18 -0.82", "O -4.65 -0.57 -1.16", "O 1.19 -4.27 -1.14", "H 6.12 3.17 -0.97", "O -0.89 -3.60 -2.88", "O 2.17 -1.93 -2.05", "Zr -2.25 3.21 -2.81", "O -0.21 3.81 -2.60", "O 1.32 0.04 -3.49", "Zr -5.39 -1.67 -2.84"]}, "run_times": ["the ground state of a slab in VASP, in PBEsol and then r²SCAN and then HSE06, with its answer to a field (144 atoms): 3,288 s on 16 vCPUs (AMD EPYC).", "a core hole of a slab in VASP, in PBEsol and then r²SCAN and then HSE06, 8 runs (144 atoms): 1,997 to 3,551 s each on 16 vCPUs (AMD EPYC, Intel Xeon)."]}